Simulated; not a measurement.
{"series": "Reduction of V(III) with 2 × L, at a net charge of +1, to V(II), with no proton", "what_changes": "the ligand L", "about": "These values are gathered from the members' own records, and the series may have further members that aren't given here. A pair of members is compared in the methods that have both. The methods disagree on it if two put it in opposite orders, each by more than any stated margin, and it's otherwise too close to tell if one is within that margin. Signs are counted likewise. A percentage is null where the mean size is within the margin. Agreement between methods doesn't show that they're right.", "quantities": [{"quantity": "standard potential against the hydrogen electrode, in V, with 12 outer waters", "methods_and_checks": ["Single points in def2-TZVPD and SMD water, with any CCSD(T) in a local approximation (DLPNO) and near its basis limit, on B3LYP-D4's structures and vibrations of the lowest forms that a learned potential proposed, at 25 °C. Any CCSD(T) has ωB97M-V's outer waters. All methods share their arrangements, which scatter by about 6 kJ/mol a solute, so small differences between members may be chance. Against 76 potentials that were measured, or follow from measured constants, ωB97M-V's values with 12 outer waters were 0.20 V off on average (34% of their mean size), with a mean error of +0.12. The other methods' average misses were: PBE0-D3(BJ) 0.19, r²SCAN-D4 0.31, CCSD(T) 0.08 (on 12). Between like-charged cases that differ only in the ion or the ligand, the 104 changes were off by 35% of their measured mean size, and 96% of the 83 of 0.2 V or more had the right sign. Within one oxidation state, the 46 changes were off by 14% of their measured mean size, and 100% of the 35 of 0.2 V or more had the right sign. The check of ωB97M-V, whose marks were 0.3 V, 50% and 85%, was passed."], "members": [{"member": "chloride", "note": "[VCl₂(H₂O)₄]⁺ + e⁻ ⇌ [VCl₂(H₂O)₄].", "ωB97M-V": -0.12, "PBE0-D3(BJ)": -0.08, "r²SCAN-D4": -0.39}, {"member": "fluoride", "note": "[VF₂(H₂O)₄]⁺ + e⁻ ⇌ [VF₂(H₂O)₄].", "ωB97M-V": -0.56, "PBE0-D3(BJ)": -0.56, "r²SCAN-D4": -0.79}], "agreement": {"margin": 0.05, "all methods": {"on_each_member's_sign": {"agree": 2, "disagree": 0}, "on_each_pair's_order": {"agree": 1, "disagree": 0}}, "PBE0-D3(BJ) against ωB97M-V": {"on_each_member's_sign": {"agree": 2, "disagree": 0}, "on_each_pair's_order": {"agree": 1, "disagree": 0}, "mean_difference": 0.02, "mean_absolute_difference_as_percent_of_the_mean_size": 5.9, "mean_absolute_difference_in_changes_between_members_as_percent_of_their_mean_size": 9.1}, "r²SCAN-D4 against ωB97M-V": {"on_each_member's_sign": {"agree": 2, "disagree": 0}, "on_each_pair's_order": {"agree": 1, "disagree": 0}, "mean_difference": -0.25, "mean_absolute_difference_as_percent_of_the_mean_size": 73.5, "mean_absolute_difference_in_changes_between_members_as_percent_of_their_mean_size": 9.1}}}, {"quantity": "standard potential against the hydrogen electrode, in V, with no outer waters", "methods_and_checks": ["Single points in def2-TZVPD and SMD water, with any CCSD(T) in a local approximation (DLPNO) and near its basis limit, on B3LYP-D4's structures and vibrations of the lowest forms that a learned potential proposed, at 25 °C. Each species' form was chosen by ωB97M-V, allowing for outer waters, and so needn't be its lowest without them, or in another method. Against 76 potentials that were measured, or follow from measured constants, ωB97M-V's values with no outer waters were 0.47 V off on average (83% of their mean size), with a mean error of +0.43. The other methods' average misses were: PBE0-D3(BJ) 0.36, r²SCAN-D4 0.27, LC-ωPBE-D3(BJ) 0.44, CCSD(T) 0.29 (on 12). Between like-charged cases that differ only in the ion or the ligand, the 104 changes were off by 29% of their measured mean size, and 99% of the 83 of 0.2 V or more had the right sign. Within one oxidation state, the 46 changes were off by 18% of their measured mean size, and 100% of the 35 of 0.2 V or more had the right sign. The check of ωB97M-V, whose marks were 0.3 V, 50% and 85%, was missed."], "members": [{"member": "chloride", "note": "[VCl₂(H₂O)₄]⁺ + e⁻ ⇌ [VCl₂(H₂O)₄].", "ωB97M-V": 0.33, "PBE0-D3(BJ)": 0.08, "r²SCAN-D4": -0.11, "LC-ωPBE-D3(BJ)": 0.23}, {"member": "fluoride", "note": "[VF₂(H₂O)₄]⁺ + e⁻ ⇌ [VF₂(H₂O)₄].", "ωB97M-V": -0.68, "PBE0-D3(BJ)": -0.89, "r²SCAN-D4": -1.13, "LC-ωPBE-D3(BJ)": -0.78}], "agreement": {"margin": 0.05, "all methods": {"on_each_member's_sign": {"agree": 1, "disagree": 1}, "on_each_pair's_order": {"agree": 1, "disagree": 0}}, "PBE0-D3(BJ) against ωB97M-V": {"on_each_member's_sign": {"agree": 2, "disagree": 0}, "on_each_pair's_order": {"agree": 1, "disagree": 0}, "mean_difference": -0.23, "mean_absolute_difference_as_percent_of_the_mean_size": 45.5, "mean_absolute_difference_in_changes_between_members_as_percent_of_their_mean_size": 4.0}, "r²SCAN-D4 against ωB97M-V": {"on_each_member's_sign": {"agree": 1, "disagree": 1}, "on_each_pair's_order": {"agree": 1, "disagree": 0}, "mean_difference": -0.445, "mean_absolute_difference_as_percent_of_the_mean_size": 88.1, "mean_absolute_difference_in_changes_between_members_as_percent_of_their_mean_size": 1.0}, "LC-ωPBE-D3(BJ) against ωB97M-V": {"on_each_member's_sign": {"agree": 2, "disagree": 0}, "on_each_pair's_order": {"agree": 1, "disagree": 0}, "mean_difference": -0.1, "mean_absolute_difference_as_percent_of_the_mean_size": 19.8, "mean_absolute_difference_in_changes_between_members_as_percent_of_their_mean_size": 0.0}}}]}